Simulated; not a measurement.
{"formula": "Sc2Au8Zn", "space_group": "Immm", "property": "optical response and colour of a metal", "method": {"name": "r²SCAN", "program": "dft", "known_error": "In our tests on 21 metals, its reflectance near 633 nm missed the measured one by 4 percentage points in the median, but by 19 to 28 in copper, TiN and AuAl₂, and in an earlier test by 38 in VN."}, "notes": ["The spectrum is that of independent particles, without local fields or spin–orbit coupling. The free electrons' damping isn't calculated, but taken as 0.1 eV. The transitions between bands are smeared by 0.1 eV, and their lifetimes, which would smooth peaks and dips, are left out.", "A reflectance is a flat surface's at normal incidence, and the colour is that of its mirror reflection in daylight. They and ε are means over polarisations. The film is free-standing and has that mean ε, and the sunlight is AM1.5G. The sphere is far smaller than the wavelength, and a value for a range is a mean over photon energy.", "r²SCAN puts the filled d bands of Au too high, so any transitions from them begin too low, in a true metal by some tenths of an eV.", "The lowest plasmon is taken as the first energy at which ε₁ rises through zero with an ε₂ under 2, or under 5 if that zero is sharp. The strongest peak of energy loss can lie far higher. Over 8 eV ε₁ often grazes zero, so the plasmon can be many eV wide, and another zero could have counted. Its energy hasn't been tested against measurement."], "values": {"unscreened_plasma_energy_of_free_electrons_eV": 4.9, "least_unscreened_plasma_energy_over_polarisations_eV": 3.93, "polarisation_of_plasmon_and_onset": "along b", "lowest_plasmon_eV": 10.76, "interband_onset_eV": null, "reflectance_percent": {"450 nm": 50, "550 nm": 55, "633 nm": 62, "650 nm": 63}, "permittivity_at_633_nm": {"ε1": -7.4, "ε2": 16}, "interband_ε2": {"0.5 eV": 65, "0.75 eV": 43, "1 eV": 35, "1.25 eV": 33, "1.5 eV": 26, "2 eV": 15, "3 eV": 11, "5 eV": 6.4}, "plasmonic_quality_−ε1/ε2_at_633_nm": 0.45, "colour_CIELAB": {"L*": 80, "a*": 1, "b*": 5, "C*": 6}, "sunlight_absorbed_by_an_opaque_piece_percent": 37, "daylight_through_a_10_nm_film_percent": 28, "width_of_hyperbolic_range_eV": 0.0, "absorption_of_a_small_sphere_in_water_um2_per_um3": {"400 to 700 nm": 19, "700 to 1350 nm": 4.9}, "mean_interband_ε2_from_800_to_2500_nm": 38}, "structure": {"cell": {"a": 4.717, "b": 6.417, "c": 13.092}, "sites": [["Sc", "4i", 0, 0, 0.1972], ["Au", "4g", 0, 0.2261, 0], ["Au", "4j", 0.5, 0, 0.3254], ["Au", "8l", 0, 0.2806, 0.3669], ["Zn", "2c", 0.5, 0.5, 0]], "relaxed_in": "r²SCAN", "starting_structure": "a calculated one from the Alexandria database"}, "ground_state": {"method": "r²SCAN", "program": "dft", "energy_above_hull_meV_per_atom": 55, "magnetic_order": "none"}, "notes_on_the_results": {"notes": ["The free electrons' plasma energy is 4.90 eV (5.3 along a, 5.4 along b and 3.9 along c). The plasmon is given for light polarised along b, where the crystal conducts best. That polarisation's ε₁ first rises through zero at 3.56 eV, but with an ε₂ of 8.9 that is too damped to count as a plasmon. The lowest zero that is sharp, or has little loss, is the plasmon at 10.76 eV.", "For light polarised along b, the ε₂ of the transitions between bands is already over 1 at 0.3 eV, the lowest energy that is looked at, so no onset is given. A clear window, in which it stays under 1 just above the plasmon, is looked for only where the plasmon lies under 5 eV.", "At 633 nm, by axis, ε is −3.6 + 14i along a, −16 + 13i along b and −2.8 + 22i along c. Depending on the polarisation, it reflects 54% along a, 75% along b and 58% along c, a contrast of 21 points.", "The absorption of a small sphere of it in water has no strong, clear peak between 0.5 and 5 eV, but rises to 81 μm² per μm³ by 5 eV. The sphere's plasmon needs ε₁ near −3.5 and a small ε₂.", "From 2.14 eV to 2.70 eV, ε₁ is negative for one polarisation and positive for another, and that is the widest of several such stretches. But to count as hyperbolic it has to be larger in size than ε₂ in both, and no such range is 0.05 eV wide. Within that stretch it comes nearest at 2.32 eV, where ε is 4.4 + 13i along a, −8.2 + 8.8i along b and −4.3 + 23i along c."]}, "run_times": {"this_property": ["r²SCAN single point with independent-particle optics (11 atoms, 320 k-points, 160-point k-mesh for the optics, 164 bands, k·p interpolation between the k-points): 2.7 min on 4 vCPUs (Intel Xeon)."]}}